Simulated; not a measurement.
{"series": "Capture at the levels of Ni_Ga in β-Ga₂O₃", "what_changes": "the charge", "about": "These values are gathered from the members' own records, and the series may have further members that aren't given here. A pair of members is compared in the methods that have both. The methods disagree on it if two put it in opposite orders, each by more than any stated margin, and it's otherwise too close to tell if one is within that margin. Signs are counted likewise. A percentage is null where the mean size is within the margin. Agreement between methods doesn't show that they're right.", "quantities": [{"quantity": "the level above the valence band, in eV", "methods_and_checks": ["DFT, in supercells of 120 to 224 sites, with the screened hybrid HSE06, r²SCAN with 1/ε∞ of exact exchange (DD-r²SCAN), the middle-range hybrid HISS and plain r²SCAN. Each has its own band edges and its own curves, along the line between the two charges' minima. A small v is a vacancy. HSE06's levels passed their lab check, missing 55 measured ones, mostly in Si, Ge and GaN, by 0.13 eV on average (10% of the gap), while HISS's and r²SCAN's failed it. HSE06's differences within a host missed by 0.14 eV, nearly their own mean size, its only three in oxides were about 0.4 eV too shallow, and no gate oxide or silicon nitride was checked."], "members": [{"member": "(+1/0)", "note": "It lies on site 2 of Ga's 2 kinds (6 O at a mean 2.00 Å in the crystal). Its own record has further notes.", "HSE06": 1.04, "DD-r²SCAN": 1.31, "HISS": 1.24, "r²SCAN": 0.78}, {"member": "(0/-1)", "note": "It lies on site 2 of Ga's 2 kinds (6 O at a mean 2.00 Å in the crystal). Its own record has further notes.", "HSE06": 1.77, "DD-r²SCAN": 2.02, "HISS": 2.04}]}, {"quantity": "the mean of the two charges' relaxation energies, in eV", "methods_and_checks": ["DFT, in supercells of 120 to 224 sites, with the screened hybrid HSE06, r²SCAN with 1/ε∞ of exact exchange (DD-r²SCAN), the middle-range hybrid HISS and plain r²SCAN. Each has its own band edges and its own curves, along the line between the two charges' minima. A small v is a vacancy. These missed their lab check: 20 in HSE06, mostly in GaN, were too large by 0.17 eV on average (53% of their mean), as an offset and not a factor, though changes within a host were good to 28%."], "members": [{"member": "(+1/0)", "note": "It lies on site 2 of Ga's 2 kinds (6 O at a mean 2.00 Å in the crystal). Its own record has further notes.", "HSE06": 1.02, "DD-r²SCAN": 1.11, "HISS": 1.14, "r²SCAN": 0.86}, {"member": "(0/-1)", "note": "It lies on site 2 of Ga's 2 kinds (6 O at a mean 2.00 Å in the crystal). Its own record has further notes.", "HSE06": 1.15, "DD-r²SCAN": 1.18, "HISS": 1.3, "r²SCAN": 0.95}], "agreement": {"margin": 0.03, "all methods": {"on_each_member's_sign": {"agree": 2, "disagree": 0}, "on_each_pair's_order": {"disagree": 0}}, "DD-r²SCAN against HSE06": {"on_each_member's_sign": {"agree": 2, "disagree": 0}, "on_each_pair's_order": {"disagree": 0}, "mean_difference": 0.06, "mean_absolute_difference_as_percent_of_the_mean_size": 5.5, "mean_absolute_difference_in_changes_between_members_as_percent_of_their_mean_size": 46.2}, "HISS against HSE06": {"on_each_member's_sign": {"agree": 2, "disagree": 0}, "on_each_pair's_order": {"disagree": 0}, "mean_difference": 0.135, "mean_absolute_difference_as_percent_of_the_mean_size": 12.4, "mean_absolute_difference_in_changes_between_members_as_percent_of_their_mean_size": 23.1}, "r²SCAN against HSE06": {"on_each_member's_sign": {"agree": 2, "disagree": 0}, "on_each_pair's_order": {"disagree": 0}, "mean_difference": -0.18, "mean_absolute_difference_as_percent_of_the_mean_size": 16.6, "mean_absolute_difference_in_changes_between_members_as_percent_of_their_mean_size": 30.8}}}, {"quantity": "the classical barrier to capturing an electron, in eV, where the level is in the gap and the curves give one under 2.5", "methods_and_checks": ["DFT, in supercells of 120 to 224 sites, with the screened hybrid HSE06, r²SCAN with 1/ε∞ of exact exchange (DD-r²SCAN), the middle-range hybrid HISS and plain r²SCAN. Each has its own band edges and its own curves, along the line between the two charges' minima. A small v is a vacancy. These missed their lab check: half of 16 in HSE06 were 0.12 to 2.3 eV where the measured activation energy is under 0.09, so a high one doesn't show that the real capture is slow."], "members": [{"member": "(+1/0)", "note": "It lies on site 2 of Ga's 2 kinds (6 O at a mean 2.00 Å in the crystal). Its own record has further notes. HSE06's and r²SCAN's rest on an extended curve."}, {"member": "(0/-1)", "note": "It lies on site 2 of Ga's 2 kinds (6 O at a mean 2.00 Å in the crystal). Its own record has further notes.", "r²SCAN": 0.09}]}, {"quantity": "the classical barrier to capturing a hole, in eV, where the level is in the gap and the curves give one under 2.5", "methods_and_checks": ["DFT, in supercells of 120 to 224 sites, with the screened hybrid HSE06, r²SCAN with 1/ε∞ of exact exchange (DD-r²SCAN), the middle-range hybrid HISS and plain r²SCAN. Each has its own band edges and its own curves, along the line between the two charges' minima. A small v is a vacancy. These missed their lab check: half of 16 in HSE06 were 0.12 to 2.3 eV where the measured activation energy is under 0.09, so a high one doesn't show that the real capture is slow."], "members": [{"member": "(+1/0)", "note": "It lies on site 2 of Ga's 2 kinds (6 O at a mean 2.00 Å in the crystal). Its own record has further notes.", "HSE06": 0.0, "DD-r²SCAN": 0.01, "HISS": 0.0, "r²SCAN": 0.0}, {"member": "(0/-1)", "note": "It lies on site 2 of Ga's 2 kinds (6 O at a mean 2.00 Å in the crystal). Its own record has further notes. HSE06's, DD-r²SCAN's, HISS's and r²SCAN's rest on an extended curve.", "r²SCAN": 0.08}]}]}